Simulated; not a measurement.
{"formula": "Nb3SeICl6", "space_group": "P3m1", "property": "effective masses", "method": {"name": "r²SCAN+rVV10 without spin–orbit coupling or phonons, as the bare bands' conductivity masses, averaged over each edge's carriers at 300 K", "program": "The DFT code and BoltzTraP2 26.3.1"}, "notes": ["A carrier's mass is the harmonic mean over directions.", "The distance to the next band is the least at one k-point, among the states within 0.1 eV of the edge."], "caution": "Some of these results are doubtful; see the notes after them.", "structure": {"cell": {"a": 6.973, "c": 6.335}, "sites": [["Nb", "3d", 0.1368, 0.8632, 0], ["Se", "1a", 0, 0, 0.3019], ["I", "1b", "1/3", "2/3", 0.7212], ["Cl", "3d", 0.499, 0.501, 0.2023], ["Cl", "3d", 0.8351, 0.1649, 0.756]], "relaxed_in": "r²SCAN+rVV10", "starting_structure": "a calculated one, made by putting other elements into a structure from the Materials Project or the Crystallography Open Database and relaxing it with the learned potential PET-OMat"}, "values": {"electron_mass_mₑ": 3.7, "electron_masses_by_direction_mₑ": {"in the ab plane": 8.1, "along c": 1.8}, "electron_density_of_states_mass_mₑ": 6.3, "effective_density_of_conduction_states_at_300_K_per_cm3": 4e+20, "conduction_bottom_at": "M", "distance_to_the_next_conduction_band_eV": 0.65, "hole_mass_mₑ": 7.8, "hole_masses_by_direction_mₑ": {"in the ab plane": 9.5, "along c": 5.8}, "hole_density_of_states_mass_mₑ": 12, "effective_density_of_valence_states_at_300_K_per_cm3": 1e+21, "valence_top_at": "M", "distance_to_the_next_valence_band_eV": 0.01}, "ground_state": {"method": "r²SCAN+rVV10", "program": "dft", "energy_above_hull_meV_per_atom": 7, "magnetic_order": "none"}, "notes_on_the_results": {"notes": ["The gap of these bands, 0.94 eV, is well under HSE06's with spin–orbit coupling, 1.63, so their edges may be other states than the real ones, or have other shapes.", "The remaining notes are on the crystal's structure and ground state.", "At its size, the gap in r²SCAN+rVV10 is typically 20 to 40% too narrow, by our tests, and can be under half the real one."], "on_the_method": {"known_error": "We have no test on bands as narrow as its electrons' and holes', whose masses depend strongly on the functional, and whose real carriers often hop as small polarons."}}, "run_times": {"this_property": ["r²SCAN+rVV10 single point with band energies (11 atoms, 5×5×5 k-mesh, bands at 31 k-points): 18 s on 4 vCPUs (Intel Xeon).", "r²SCAN+rVV10 single point with band energies, 3 runs (11 atoms, 5×5×5 k-mesh): from 10 s (bands at 138 k-points) to 39 s (bands at 320 k-points) on 16 vCPUs, summing to 69 s.", "BoltzTraP2, band interpolation and Boltzmann transport (11 atoms, 3 bands, 145 irreducible k-points): 3 s on 4 vCPUs (AMD EPYC).", "Together these used 20 vCPU-minutes."]}}